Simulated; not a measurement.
{"formula": "MnSb2O6", "space_group": "P321", "property": "electric field gradients and quadrupole couplings", "method": {"name": "r²SCAN+U (U = 1.7 eV on Mn)", "program": "dft", "known_error": "In our tests on 74 crystals, none a known magnet or with a U, 83 quadrupole couplings lay typically 10% from the measured ones, but small ones can be far off, and in four salts with nearly degenerate d orbitals Fe's Mössbauer splittings were mostly 1.6 to 3 times too large."}, "notes": ["The gradients are for atoms at rest. Vzz is the tensor's principal value of largest size. A coupling is the size of eQVzz/h, for the isotope's tabulated quadrupole moment Q (Stone, IAEA, INDC(NDS)-0833, 2021). A site's number counts its element's sites in the structure's order.", "Spin–orbit coupling is left out, which can move the gradients at and beside Sb. In our tests it moved some heavy elements' by next to nothing, and Bi's in Bi₂Se₃ by over half.", "The gradients are those of the magnetic state, whose order, uneven filling of the orbitals or slight distortion can give a site a gradient or an asymmetry that the structure's symmetry forbids. Where it makes a site's atoms differ, the largest is given. An NQR line leaves out the hyperfine field of that order, which would split it.", "The remaining notes are on the crystal's structure and ground state.", "In our tests on oxides of divalent Mn or Ni, the gap in r²SCAN with a U was mostly too narrow, by up to 1.8 eV.", "r²SCAN+U can choose the wrong magnetic order, or give one to a crystal that really has none."], "caution": "Some of these results are doubtful; see the notes after them.", "values": {"sites": {"Mn": {"Vzz_1e21_V_per_m2": -1.03, "asymmetry": 0.82, "isotope": "55Mn", "quadrupole_coupling_size_MHz": 8.18, "highest_NQR_line_MHz": 2.23}, "Sb1": {"Vzz_1e21_V_per_m2": -1.88, "asymmetry": 0.0, "Vzz_axis": "along c", "isotope": "121Sb", "quadrupole_coupling_size_MHz": 24.7, "highest_NQR_line_MHz": 7.4}, "Sb2": {"Vzz_1e21_V_per_m2": 6.33, "asymmetry": 0.0, "Vzz_axis": "along c", "isotope": "121Sb", "quadrupole_coupling_size_MHz": 83.1, "highest_NQR_line_MHz": 24.9}, "Sb3": {"Vzz_1e21_V_per_m2": -2.67, "asymmetry": 0.17, "Vzz_axis": "at right angles to c", "isotope": "121Sb", "quadrupole_coupling_size_MHz": 35.1, "highest_NQR_line_MHz": 10.5}, "O1": {"Vzz_1e21_V_per_m2": 11.7, "asymmetry": 0.89, "isotope": "17O", "quadrupole_coupling_size_MHz": 7.24, "highest_NQR_line_MHz": 1.95}, "O2": {"Vzz_1e21_V_per_m2": -10.3, "asymmetry": 0.54, "isotope": "17O", "quadrupole_coupling_size_MHz": 6.37, "highest_NQR_line_MHz": 1.82}, "O3": {"Vzz_1e21_V_per_m2": -10.6, "asymmetry": 0.72, "isotope": "17O", "quadrupole_coupling_size_MHz": 6.54, "highest_NQR_line_MHz": 1.81}}}, "structure": {"cell": {"a": 8.84, "c": 4.737}, "sites": [["Mn", "3e", 0.3681, 0, 0], ["Sb", "1a", 0, 0, 0], ["Sb", "2d", "1/3", "2/3", 0.4934], ["Sb", "3f", 0.6954, 0, 0.5], ["O", "6g", 0.104, 0.2128, 0.2366], ["O", "6g", 0.1174, 0.589, 0.2711], ["O", "6g", 0.2206, 0.7752, 0.7184]], "relaxed_in": "r²SCAN+U (U = 1.7 eV on Mn)", "starting_structure": "a measured one from the Crystallography Open Database"}, "ground_state": {"method": "r²SCAN+U", "program": "dft", "energy_above_hull_meV_per_atom": 0, "magnetic_order": "ferrimagnetic", "kind_of_order_is_decided_in_this_method": false}, "notes_on_the_results": {"notes": ["By Löwdin's projections, Sb1's p orbital along the axis of Vzz holds 0.59 electrons, and the two across it 0.59 each on average; Sb2's p orbital along the axis of Vzz holds 0.58 electrons, and the two across it 0.59 each on average; Sb3's p orbital along the axis of Vzz holds 0.58 electrons, and the two across it 0.58 each on average. These counts move charge from anions to cations, so they compare only between sites with like neighbours, and to about 0.03 electron. In our tests an imbalance of under 0.2 electron followed the gradient poorly.", "Where the asymmetry is near 1, Vzz's sign and axis say little.", "The remaining notes are on the crystal's structure and ground state.", "The magnetic order is undecided, since the lowest states are too close to rank with confidence.", "The gap depends on the order: in r²SCAN+U and on the same k-points, another state, with opposed spins and no net moment, has a gap that is 0.20 eV wider."]}, "run_times": {"this_property": ["r²SCAN+U single point with electric field gradients (27 atoms, 144 k-points, spin-polarised): 84 s on 16 vCPUs (AMD EPYC).", "r²SCAN+U single point (27 atoms, 144 k-points, spin-polarised): 96 s on 16 vCPUs (AMD EPYC).", "Together these used 48 vCPU-minutes."]}}